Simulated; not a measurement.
{"title": "the dangling bond of (*Ge)(*GeH)₂Ge• taking F from CHF₃, on Ge(110), with one H on each top Ge atom", "sort": "a dangling bond's halogenation", "process": "chemical etching, by neutral molecules or atoms in a vacuum, with no ions, light or solvent", "equation": "(*Ge)(*GeH)₂Ge• + CHF₃(g) → (*Ge)(*GeH)₂GeF + CHF₂(g)", "notation": "A star marks an atom that is bound to the rest of the solid, a dot a dangling bond, and (g) one molecule or atom in the gas.", "surface": "Ge(110), with one H on each top Ge atom. On the reacting Ge atom, H was taken off, which leaves a dangling bond.", "molecules": ["CHF₃, trifluoromethane"], "series": [{"series": "A dangling bond takes a halogen from a molecule (the surface: Ge(110), with one H on each top Ge atom; the site: 1; the atom's end groups: none; the atom's bonds to the solid: 3)", "what_changes": "the etchant", "here": "CHF₃"}, {"series": "A dangling bond takes a halogen from a molecule (the etchant: CHF₃; the atom's end groups: none; the atom's bonds to the solid: 3)", "what_changes": "the surface and its site", "here": "Ge(110), with one H on each top Ge atom; site 1; (*Ge)(*GeH)₂Ge"}], "method": {"slab": "The slab was cut from the bulk crystal, with 5 atomic layers and an H-capped back. The lowest layer and its H are held. For this record DFT relaxed all but the 24 held atoms of the slab's 83 (Ge₆₀H₂₃), in a periodic cell of 12.00 by 11.31 Å at 90° (1.36 nm²) that is 27.5 Å high. The cell's sides and the held atoms' places were set beforehand, with our DFT code, another plane-wave PAW code.", "dft": "Plane-wave PAW DFT in VASP 6.6.1, with a cutoff of 500 eV, a 2×2 mesh of k-points shifted from Γ by 0.5 and 0.5 of a step, Gaussian smearing of 0.01 eV and a dipole correction. Each gas is one molecule in a box, at the same cutoff. The PAW datasets are VASP's C_GW_new, F_GW_new, Ge_GW, Ge_d and H_GW, whose projectors are applied in real space on slabs. Of an element's two, the one with the d shell as valence is for its atoms in the bonds that the search named, those that leave, those bound to N, O or F before the step, and a gas's. Structures were converged on r²SCAN+rVV10's own forces, to 0.045 eV/Å unless a doubt says otherwise, by our optimiser, in which a learned potential only chooses the next point. Each energy is then a single point from a fresh start, with its total moment held at a whole number. Where a closed shell on a slab had orbitals that polarise easily, or a narrow gap, a start with opposed moments was tried too, and a triplet if that won, if the gap was narrow or, in r²SCAN+rVV10, if one atom had filled and empty levels close together. A molecule with a small gap was tried at other total moments. Other methods began from r²SCAN+rVV10's moments, and on a slab kept an open shell's total. The lowest state is given, and that search can miss a lower one. The values in HSE06-D3(BJ), rev-vdW-DF2 and RPBE are such single points on r²SCAN+rVV10's structures, and not those methods' own minima or saddles. RPBE has no dispersion term, so can put a state that dispersion binds, as it does a large adsorbed molecule, far too high. Short launches in RPBE start each run, seed its spins, and print the charges of r²SCAN+rVV10's orbitals, which they then hold still. Their energies and forces, of which VASP can warn, aren't used. HSE06's exact exchange is on VASP's coarser grid (PRECFOCK = Fast), which by an estimate puts about 1% of such cases off by 0.02 to 0.05 eV, or over 10% of a small value.", "search": "Paths were searched with the potential PET-MAD (PET-MAD-S 1.6, learned from r²SCAN without spin), with D3(BJ) added. From 1 choice of reacting atoms it relaxed 80 poses with the bonds half made, tried to climb from 16 of them to saddles, and drove the bonds from 26 other starts, and found 0 paths. 2 of the lowest paths were then tried in DFT. The record gives one that runs downhill from the gas if there is one, and otherwise the lowest, preferring those without side reactions. Each saddle has a negative curvature in DFT, and was followed down on both sides. A lower path, or another reaction altogether, may exist. Any barrier between the gas and the path's start wasn't searched for in DFT. Beside those counts, a second search from 40 new starts, with another learned potential, offered DFT two further paths. The path that is given came from it. The lowest product was also sought by a second search, from new starts.", "clusters": "A value “on a cluster” is the slab's in HSE06-D3(BJ), plus the named method's less HSE06-D3(BJ)'s on CH10F3Ge4, which is cut from each structure around the reacting atoms, with H on its 7 cut bonds. A gas is its own cluster. Those runs are PySCF's, all-electron and scalar-relativistic (X2C), with density fitting and no counterpoise correction. The functionals are in x2c-TZVPPall with added diffuse functions, and the VV10 and rVV10 terms are evaluated on densities that were converged without them. Whatever the cluster leaves out, such as most of a molecule's binding by dispersion, stays the hybrid's. As a test of the cut, the change from r²SCAN+rVV10 to HSE06-D3(BJ) in the barrier differs by 0.02 eV between cluster and slab, or 2% of that value. In six steps of deposition, ωB97M-V's values on a cluster lay a mean 0.07 eV (6%) from its values on the whole slab in our DFT code, mostly binding more, and 0.19 eV (25%) for one adsorption.", "zero_point_terms": "They are harmonic, from the vibrations of 11 atoms at and around the reacting bonds, with all the others held. DFT's are from central differences of 0.03 Å, which soften the turning of an X–H, so that a free H₂'s or HF's reads up to about 200i cm⁻¹. "}, "known_errors": ["For five abstractions of H from silanes and germane by H or Br atoms in the gas, whose measured activation energies are 0.03 to 0.22 eV, r²SCAN+rVV10 and HSE06-D3(BJ) gave no barrier, and CCSD(T) on r²SCAN+rVV10's paths was 67% too low, so all missed our mark. These checks, and any counts of repeated searches, are from calculations in our DFT code, another code. The quickest 26 of 28 steps that were searched afresh in both codes had the same sort of outcome, though in one a search found only a part of the path. Their r²SCAN+rVV10 barriers and other energies differed by a mean 0.018 eV (under 2%), and by at most 0.05 eV but for two reaction energies (0.13 and 0.28 eV), whose searches probably found different products. The other 2 weren't compared.", "In a random 44 steps with a whole barrier, a harder search from another seed moved that by a mean 0.04 eV (3%), and lowered no highest saddle by over 0.05 eV, but in two it found only a barrier 0.3 or 0.5 eV (5 or 48%) higher. Of eight with a partial or stray path, it lowered one by 1.05 eV (75% of those barriers' mean). Of 11 with no barrier, it gave a saddle in one. ", "Energies are electronic ones, extrapolated to no smearing, with no zero-point, thermal or entropy terms and no spin–orbit coupling. They hold for this slab and coverage, and the slab's size wasn't varied for this case."], "doubts": ["Semilocal DFT spreads an unpaired electron too widely, which usually lowers a radical's barriers, and can remove them."], "reacting_bonds": {"mechanism_searched": "The reacting Ge atom takes F from the molecule, whose rest leaves as a radical. Its taking H instead wasn't searched, and may be easier.", "site_and_mechanism": "directly", "bonds_to_form": ["Ge49–F86"], "bonds_to_break": ["F86–C84"]}, "outcome": "One saddle was found on the path.", "values": [{"quantity": "barrier", "definition": "The energy of the saddle less that of the adsorbed complex. The path itself starts 0.06 eV above the latter, and no barrier between those two was calculated.", "eV": {"r²SCAN+rVV10": 1.38, "HSE06-D3(BJ)": 1.66, "rev-vdW-DF2": 1.22, "RPBE": 1.31, "ωB97M-V on a cluster": 1.84}, "agreement": "The slab's 3 methods with dispersion span 0.44 eV, or 32% of r²SCAN+rVV10's value.", "zero_point_term_to_add_eV": {"r²SCAN+rVV10": -0.1}}, {"quantity": "saddle's energy from the gas", "definition": "The energy of the saddle less that of the reactants apart. It's negative where the saddle lies below the gas's level.", "eV": {"r²SCAN+rVV10": 1.2, "HSE06-D3(BJ)": 1.49, "rev-vdW-DF2": 1.05, "RPBE": 1.39, "ωB97M-V on a cluster": 1.69}, "agreement": "The slab's 3 methods with dispersion agree on the sign, and span 0.44 eV, or 37% of r²SCAN+rVV10's value. RPBE, without dispersion, has the same sign as r²SCAN+rVV10.", "zero_point_term_to_add_eV": {"r²SCAN+rVV10": -0.08}}, {"quantity": "reverse barrier", "definition": "The energy of the saddle less that of the path's end.", "eV": {"r²SCAN+rVV10": 0.78, "HSE06-D3(BJ)": 0.95, "rev-vdW-DF2": 0.52, "RPBE": 0.69, "ωB97M-V on a cluster": 1.14}, "agreement": "The slab's 3 methods with dispersion span 0.43 eV, or 55% of r²SCAN+rVV10's value.", "zero_point_term_to_add_eV": {"r²SCAN+rVV10": 0.01}}, {"quantity": "largest rise", "definition": "Each method's own largest rise from one state to a later one, between the reactants and the products, among the states that it calculated. In r²SCAN+rVV10 it's from the adsorbed complex to the saddle.", "eV": {"r²SCAN+rVV10": 1.38, "HSE06-D3(BJ)": 1.66, "rev-vdW-DF2": 1.22, "RPBE": 1.39, "ωB97M-V on a cluster": 1.84}, "agreement": "The slab's 3 methods with dispersion span 0.44 eV, or 32% of r²SCAN+rVV10's value.", "zero_point_term_to_add_eV": {"r²SCAN+rVV10": -0.1}}, {"quantity": "adsorption energy", "definition": "The energy of the adsorbed complex less that of the reactants apart. It's negative where the gas binds, before it reacts. Only places near the reacting sites were searched.", "eV": {"r²SCAN+rVV10": -0.18, "HSE06-D3(BJ)": -0.17, "rev-vdW-DF2": -0.17, "RPBE": 0.08, "ωB97M-V on a cluster": -0.15}, "agreement": "The slab's 3 methods with dispersion agree on the sign, and span 0.01 eV, or 6% of r²SCAN+rVV10's value. RPBE, without dispersion, has the opposite sign to r²SCAN+rVV10.", "zero_point_term_to_add_eV": {"r²SCAN+rVV10": 0.02}}, {"quantity": "reaction energy", "definition": "The energy of the products apart less that of the reactants apart. It's negative where the step releases energy. The surface after was relaxed from this path's end, and may not be in its lowest form.", "eV": {"r²SCAN+rVV10": 0.55, "HSE06-D3(BJ)": 0.67, "rev-vdW-DF2": 0.66, "RPBE": 0.63, "ωB97M-V on a cluster": 0.68}, "agreement": "The slab's 3 methods with dispersion agree on the sign, and span 0.12 eV, or 22% of r²SCAN+rVV10's value. RPBE, without dispersion, has the same sign as r²SCAN+rVV10.", "zero_point_term_to_add_eV": {"r²SCAN+rVV10": -0.1}}, {"quantity": "reaction energy before anything leaves", "definition": "The energy of the path's end less that of the reactants apart.", "eV": {"r²SCAN+rVV10": 0.41, "HSE06-D3(BJ)": 0.54, "rev-vdW-DF2": 0.53, "RPBE": 0.7, "ωB97M-V on a cluster": 0.55}, "agreement": "The slab's 3 methods with dispersion agree on the sign, and span 0.13 eV, or 32% of r²SCAN+rVV10's value. RPBE, without dispersion, has the same sign as r²SCAN+rVV10.", "zero_point_term_to_add_eV": {"r²SCAN+rVV10": -0.1}}, {"quantity": "desorption energy of what leaves", "definition": "The energy of the products apart less that of the path's end. It includes the surface's relaxation afterwards, and no barrier to it was searched for.", "eV": {"r²SCAN+rVV10": 0.14, "HSE06-D3(BJ)": 0.13, "rev-vdW-DF2": 0.13, "RPBE": -0.07, "ωB97M-V on a cluster": 0.13}, "agreement": "The slab's 3 methods with dispersion agree on the sign, and span 0.01 eV, or 7% of r²SCAN+rVV10's value. RPBE, without dispersion, has the opposite sign to r²SCAN+rVV10.", "zero_point_term_to_add_eV": {"r²SCAN+rVV10": -0.01}}], "rate_constants": {"about": "log₁₀ of rates in s⁻¹ over one saddle at one site, by harmonic transition-state theory. Each takes its method's energies, and r²SCAN+rVV10's quantum vibrations of the atoms that the zero-point terms cover, with those under 50 cm⁻¹ raised to that. The spread is that of the methods with dispersion. It isn't the whole error, since tunnelling, other paths, anharmonic motion and the other atoms' entropy are left out. None is given where a barrier is too low for the theory, or from a molecule that the method binds by under 3kT. They haven't been checked against measurements, and aren't rates of growth or etching.", "tables": [{"of": "From the gas over the saddle. It's for a free site and an ideal gas at 1 Torr, and holds while adsorbed molecules mostly desorb again. None is given where they would mostly fill the site.", "rates": [{"celsius": 25, "log10_per_second": {"r²SCAN+rVV10": -17.2, "HSE06-D3(BJ)": -22.0, "rev-vdW-DF2": -14.6, "RPBE": -20.4, "ωB97M-V on a cluster": -25.5}, "spread_in_decades": 10.9}, {"celsius": 250, "log10_per_second": {"r²SCAN+rVV10": -8.5, "HSE06-D3(BJ)": -11.2, "rev-vdW-DF2": -7.0, "RPBE": -10.3, "ωB97M-V on a cluster": -13.2}, "spread_in_decades": 6.2}, {"celsius": 600, "log10_per_second": {"r²SCAN+rVV10": -3.6, "HSE06-D3(BJ)": -5.2, "rev-vdW-DF2": -2.7, "RPBE": -4.6, "ωB97M-V on a cluster": -6.4}, "spread_in_decades": 3.7}]}, {"of": "From the adsorbed complex over the saddle. The molecule can desorb instead, so this doesn't rank gases by how readily they react.", "rates": [{"celsius": 25, "log10_per_second": {"r²SCAN+rVV10": -9.3, "HSE06-D3(BJ)": -13.9, "rev-vdW-DF2": -6.5, "RPBE": null, "ωB97M-V on a cluster": -16.9}, "spread_in_decades": 10.4}, {"celsius": 250, "log10_per_second": {"r²SCAN+rVV10": 0.3, "HSE06-D3(BJ)": -2.3, "rev-vdW-DF2": 1.9, "RPBE": null, "ωB97M-V on a cluster": null}}]}, {"of": "Backwards from the path's end over the saddle. The molecule can desorb instead, so this doesn't rank gases by how readily they react.", "rates": [{"celsius": 25, "log10_per_second": {"r²SCAN+rVV10": -1.8, "HSE06-D3(BJ)": -4.5, "rev-vdW-DF2": 2.8, "RPBE": null, "ωB97M-V on a cluster": -7.8}, "spread_in_decades": 10.6}]}]}, "notes": ["A separate search over sites and conformers found no product of this equation alone that lies more than 0.05 eV below this path's."], "states": {"about": "All of these are r²SCAN+rVV10's, unless a key names another method. An atom's number is its place in the cell, and a bonded neighbour is any atom within about 1.3 times the sum of the covalent radii, which at a saddle can be a mere contact. Energies count from the surface before the step, with any arriving gas far away. An imaginary wavenumber is from DFT's curvature along a direction that the optimiser's model gave, so its size is roughly a lower limit. Stiff vibrations are the harmonic ones above 1300 cm⁻¹, of the atoms around the reacting bonds alone. An atom's moment is that within its Voronoi cell. A slab's gap and edges are those of the whole thin slab at its k-points, surface states and underside included, so they aren't the material's own. Those points omit Γ, so they can overstate even the slab's gap, and serve only to compare states. Where a molecule has no bound empty level, its LUMO is a state of its box. The dipole is the whole cell's, and is positive where its positive end is on top. Bader's charges are left out where their basins were doubtful, and on a slab with covalent bonds between like atoms, where their signs can mislead. Hirshfeld's are on another scale, and are usually several times smaller. ", "in_order": [{"state": "the surface before the step", "is": "a minimum", "stiff_vibrations_per_cm": [2063, 2066], "bonded_neighbours_Å": {"Ge49": "Ge57 2.43, Ge55 2.43, Ge45 2.44"}, "hirshfeld_charges_e": {"Ge49": 0.01}, "moments_muB": {"cell": 1.0, "Ge49": 0.57}, "gap_eV": {"r²SCAN+rVV10": 0.81, "HSE06-D3(BJ)": 1.14}, "band_edges_from_the_vacuum_eV": {"r²SCAN+rVV10": {"highest_filled": -4.88, "lowest_empty": -4.07}, "HSE06-D3(BJ)": {"highest_filled": -5.04, "lowest_empty": -3.9}}, "dipole_e_Å": -0.03}, {"state": "the arriving gas", "is": "a molecule of CHF₃", "lengths_Å": {"F86–C84": 1.34}, "stiff_vibrations_per_cm": [1368, 1372, 3106], "bonded_neighbours_Å": {"C84": "H85 1.09, F86 1.34, F88 1.34, F87 1.34", "F86": "C84 1.34"}, "hirshfeld_charges_e": {"C84": 0.25, "F86": -0.1}, "homo_lumo_gap_eV": {"r²SCAN+rVV10": 9.81, "HSE06-D3(BJ)": 10.62}}, {"state": "the adsorbed complex", "is": "a minimum off the path, the lowest that was found with the gas whole, which may lie at another site", "energy_eV": -0.18, "lengths_Å": {"F86–C84": 1.34, "H85–Ge49": 3.13, "F87–Ge50": 3.61}, "stiff_vibrations_per_cm": [1365, 1371, 2065, 2069, 3072], "bonded_neighbours_Å": {"Ge49": "Ge55 2.43, Ge57 2.43, Ge45 2.44", "Ge50": "H73 1.55, Ge58 2.44, Ge56 2.44, Ge46 2.45", "C84": "H85 1.09, F86 1.34, F88 1.34, F87 1.34", "H85": "C84 1.09", "F86": "C84 1.34", "F87": "C84 1.34"}, "hirshfeld_charges_e": {"Ge49": 0.01, "Ge50": 0.06, "C84": 0.24, "H85": 0.03, "F86": -0.1, "F87": -0.09}, "moments_muB": {"cell": 1.0, "Ge49": 0.51}, "gap_eV": {"r²SCAN+rVV10": 0.77, "HSE06-D3(BJ)": 1.09}, "dipole_e_Å": -0.3}, {"state": "the path's start", "is": "a minimum", "energy_eV": -0.12, "lengths_Å": {"Ge49–F86": 4.0, "F86–C84": 1.34}}, {"state": "the saddle", "is": "a saddle", "energy_eV": 1.2, "lengths_Å": {"Ge49–F86": 2.05, "F86–C84": 1.82}, "angles_deg": {"C84–F86–Ge49": 178}, "imaginary_wavenumber_per_cm": 599, "stiff_vibrations_per_cm": [1349, 2061, 2064, 3153], "bonded_neighbours_Å": {"Ge49": "F86 2.05, Ge57 2.43, Ge55 2.43, Ge45 2.44", "C84": "H85 1.09, F88 1.31, F87 1.31", "F86": "Ge49 2.05"}, "hirshfeld_charges_e": {"Ge49": 0.11, "C84": 0.21, "F86": -0.2}, "moments_muB": {"cell": 1.0, "C84": 0.34, "Ge49": 0.26}, "gap_eV": {"r²SCAN+rVV10": 0.88, "HSE06-D3(BJ)": 1.19}, "dipole_e_Å": 0.01}, {"state": "the path's end", "is": "a minimum", "energy_eV": 0.41, "lengths_Å": {"Ge49–F86": 1.78, "F86–C84": 3.18}, "stiff_vibrations_per_cm": [1314, 2071, 2074, 3086], "bonded_neighbours_Å": {"Ge49": "F86 1.78, Ge55 2.44, Ge57 2.44, Ge45 2.44", "C84": "H85 1.09, F87 1.33, F88 1.33", "F86": "Ge49 1.78"}, "hirshfeld_charges_e": {"Ge49": 0.18, "C84": 0.14, "F86": -0.25}, "moments_muB": {"cell": 1.0, "C84": 0.71}, "gap_eV": {"r²SCAN+rVV10": 2.13, "HSE06-D3(BJ)": 2.47}, "dipole_e_Å": -0.19}, {"state": "the surface after the step", "is": "a minimum", "lengths_Å": {"Ge49–F86": 1.78}, "stiff_vibrations_per_cm": [2069, 2075], "bonded_neighbours_Å": {"Ge49": "F86 1.78, Ge57 2.44, Ge45 2.44, Ge55 2.44", "F86": "Ge49 1.78"}, "hirshfeld_charges_e": {"Ge49": 0.18, "F86": -0.25}, "gap_eV": {"r²SCAN+rVV10": 2.13, "HSE06-D3(BJ)": 2.48}, "band_edges_from_the_vacuum_eV": {"r²SCAN+rVV10": {"highest_filled": -5.18, "lowest_empty": -3.05}, "HSE06-D3(BJ)": {"highest_filled": -5.36, "lowest_empty": -2.88}}, "dipole_e_Å": -0.17}, {"state": "the leaving gas", "is": "a molecule of CHF₂", "stiff_vibrations_per_cm": [1313, 3106], "bonded_neighbours_Å": {"C84": "H85 1.09, F87 1.33, F88 1.33"}, "hirshfeld_charges_e": {"C84": 0.13}, "moments_muB": {"molecule": 1.0, "C84": 0.74}, "homo_lumo_gap_eV": {"r²SCAN+rVV10": 3.58, "HSE06-D3(BJ)": 4.52}}]}, "structures": {"about": "Positions in Å of the reacting groups and the atoms that hold them, with the vacuum along +z. The minima and saddles are r²SCAN+rVV10's. The slab is periodic in its plane, so two bonded atoms may be printed a cell apart.", "the path's start": "Ge45 6.00 0.01 13.27; Ge49 6.00 1.41 15.27; Ge55 4.01 2.81 15.23; Ge57 8.00 2.81 15.23; C84 6.05 -2.39 18.96; H85 6.06 -3.26 18.30; F86 6.00 -1.25 18.25; F87 7.15 -2.36 19.72; F88 4.98 -2.43 19.77", "the saddle": "Ge45 6.00 0.00 13.24; Ge49 6.00 1.41 15.23; Ge55 4.00 2.81 15.23; Ge57 8.00 2.81 15.23; C84 5.99 -0.93 18.31; H85 6.00 -1.94 17.90; F86 6.00 0.15 16.84; F87 7.07 -0.58 18.96; F88 4.90 -0.59 18.95", "the path's end": "Ge45 6.00 -0.03 13.20; Ge49 6.00 1.46 15.13; Ge55 3.98 2.81 15.22; Ge57 8.02 2.81 15.22; C84 5.97 -2.04 18.62; H85 5.98 -3.12 18.77; F86 6.00 0.36 16.53; F87 7.06 -1.42 19.07; F88 4.87 -1.45 19.07"}, "run_times": ["search for the step's paths with the learned potential PET-MAD and D3(BJ) (88 atoms): 2,961 s on 16 vCPUs (Intel Xeon).", "starts for a second search with the learned potential PET-MAD and D3(BJ) (88 atoms): 235 s on 8 vCPUs (Intel Xeon).", "searches for saddles and their ends with a learned potential, and not DFT (88 atoms): 45 s on one shared H100.", "single points on a second search's paths with the learned potential PET-MAD and D3(BJ) (88 atoms): 128 s on 4 vCPUs (AMD EPYC).", "search for the lowest product with the learned potential PET-MAD and D3(BJ) (88 atoms): 139 s on 16 vCPUs (AMD EPYC).", "first guesses at the step's saddles with the learned potential PET-MAD and D3(BJ) (88 atoms): 322 s on 16 vCPUs (AMD EPYC).", "relaxations with a learned potential, and not DFT (84 atoms): 5 s on one shared H100.", "checks of the proposed structures with the learned potential PET-MAD and D3(BJ) (88 atoms): 35 s on 8 vCPUs (Intel Xeon).", "single points of a molecule or a capped cluster in HSE06-D3(BJ), ωB97M-V, r²SCAN+rVV10, in a triple-zeta basis, in PySCF, 4 runs (4 to 14 atoms): 31 to 243 s each on 8 vCPUs (AMD EPYC, Intel Xeon).", "single points of a molecule or a capped cluster in HSE06-D3(BJ), ωB97M-V, r²SCAN+rVV10, in a triple-zeta basis, in PySCF, 3 runs (18 atoms): 343 to 429 s each on 16 vCPUs (AMD EPYC, Intel Xeon)."]}